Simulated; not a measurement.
{"property": "migration barrier, by several methods", "host": "CdTe", "host_structure": "zinc-blende", "defect": "interstitial Zr", "charge": 4, "unpaired_electrons": 0, "definition": "The highest point of the lowest path that was found on which the guest can travel without end in at least one direction, counted from the defect's lowest form (a form is a relaxed local minimum), at a fixed charge and spin. As for diffusion in equilibrium, the path needn't pass through that form, though a guest that starts there has to get out of it first. The guest may take a host atom's site while that atom stays beside it (within 3.3 Å for the lowest form, unless the path has a lower one, and about 4.7 Å on the way, or 0.3 Å more in the larger cell). It leaves out the energy to form the defect, and any trapping at others. That path is r²SCAN's, for travel in all three dimensions. A rough first look in r²SCAN tried the charges +4, +3, +2, +1 and 0. This one was taken as the lowest of those over part of the gap. It needn't be the stable one at a given Fermi level.", "in_every_method": "The structures are r²SCAN's, in fixed supercells on the host's r²SCAN lattice, and the other methods' values are at those. A method shares the doubts of those that it builds on. There is no zero-point, thermal or spin–orbit term, and the two functionals have no added dispersion term. The values are for supercells with no spin polarisation, and a state with opposite moments on two parts of the defect can be lower. A charged cell has a uniform background, and no correction, which would nearly cancel in a barrier.", "check_against_measurements": "Only the two functionals were set against measurements of anything like this defect. The search can miss a lower form or path, which no later method would mend, and a measured barrier can include trapping or be along a harder direction.", "methods": [{"method": "r²SCAN", "program": "dft", "how": "Plane-wave PAW DFT, on the host's r²SCAN lattice, with the supercell fixed and all atoms free. Forms were relaxed from many starts and joined by climbing-image elastic bands, in r²SCAN at 420 eV, in 64 sites with 2×2×2 k-points. The search then went on from its low forms and hops in 128 sites with one mean-value k-point. In all it took 87 relaxations and 59 bands in r²SCAN. r²SCAN's barrier is from single points on the deciding structures, at 520 eV with 2×2×2 k-points. Those runs were made earlier, and aren't among the times below.", "known_error": "It missed 10 loosely measured barriers of interstitials, most in nitrides, by 0.43 eV on average (at worst 1.15 too low).", "barrier_eV": 1.53}, {"method": "HSE06", "program": "dft", "how": "r²SCAN's value, plus the change from r²SCAN to HSE06 in self-consistent single points, in 64 sites at 520 eV with 2×2×2 k-points.", "known_error": "With its own structures it did about as well as r²SCAN on those.", "barrier_eV": 1.66}, {"method": "RPA+ on r²SCAN's orbitals", "program": "dft", "how": "r²SCAN's value, plus the change from r²SCAN to exact exchange with random-phase correlation and a local short-range correction, evaluated once on r²SCAN's orbitals. That is for the whole cell of 64 sites at 500 eV, without the cores' correlation, at the one k-point (½, ½, 0).", "known_error": "It wasn't checked on this sort of defect, and was no nearer than r²SCAN to other guests' measured barriers. Another k-point moved its change by up to 0.24 eV in a test with a small gap, and by 0.03 or less in four others.", "barrier_eV": 1.59, "each_run_with_its_scf": ["72.8 minutes on 32 vCPUs, with 43 GiB", "165.9 minutes on 32 vCPUs, with 43 GiB"]}, {"method": "RPA+ on HSE06's orbitals", "program": "dft", "how": "HSE06's value, plus the change from HSE06 to exact exchange with random-phase correlation and a local short-range correction, evaluated once on HSE06's orbitals. That is for the whole cell of 64 sites at 500 eV, without the cores' correlation, at the one k-point (½, ½, 0).", "known_error": "It wasn't checked on this sort of defect, and was no nearer than r²SCAN to other guests' measured barriers. Other k-points moved its change by up to 0.05 eV in five hops in Si and Ge.", "barrier_eV": 1.62, "each_run_with_its_scf": ["118.8 minutes on 60 vCPUs, with 51 GiB", "132.5 minutes on 60 vCPUs, with 51 GiB"]}, {"method": "CCSD(T) embedded in RPA+", "program": "dft", "how": "The value in RPA+ on HSE06's orbitals, plus the change when coupled cluster with singles, doubles and perturbative triples replaces it for a region around the defect, in the same cell and at the same k-point. It keeps about 8 to 11 virtual natural orbitals for each occupied one, with an MP2 correction for more. The rest of the crystal stays in RPA+.", "known_error": "It wasn't checked on this sort of defect, and was no nearer than r²SCAN to other guests' measured barriers. A larger region or more virtual orbitals moved it by up to 0.03 eV in five simple closed-shell hops.", "why_null": "It wasn't run, since a region of whole shells, with all the nearest neighbours of the atoms that change, would have over about 48 occupied orbitals, the limit that was set for these machines' memory.", "barrier_eV": null}], "structures": {"about": "r²SCAN's places in the smaller cell, in Å, of the atoms near the change, at the minimum and then at the saddle, where like atoms are paired by nearness. The saddle needn't lie beside the minimum, so the arrows needn't show a single hop, and an atom's periodic image may be nearer to the guest than the place that is shown.", "unit_cell_ang": [[6.557, 0.0, 0.0], [0.0, 6.557, 0.0], [0.0, 0.0, 6.557]], "supercell_ang": [[0.0, 0.0, 13.115], [13.115, 0.0, 0.0], [0.0, 13.115, 0.0]], "atoms": ["Zr 0.00 0.00 0.00 → 0.58 -0.60 2.06", "Cd -0.01 0.00 3.53 → -3.23 -0.08 3.30", "Te 1.60 -1.60 -1.60 → 1.30 -1.35 -0.72", "Te 1.60 1.60 1.60 → 1.65 1.91 1.66", "Te -1.68 1.67 4.94 → -1.30 1.45 4.65", "Te 1.67 -1.68 4.94 → 1.55 -1.58 4.55", "Te -1.60 1.60 -1.60 → -1.71 1.75 -1.62", "Te -1.60 -1.60 1.60 → -1.91 -1.79 1.47", "Cd 0.00 -3.54 0.00 → 0.10 -3.82 -0.10", "Te -4.94 -1.60 4.94 → -4.87 -1.61 5.09", "Cd 3.52 0.00 0.00 → 3.55 0.23 0.18", "Te -4.94 1.68 1.68 → -4.94 1.66 1.72", "Cd 0.00 0.00 -3.53 → -0.02 0.00 -3.01"]}, "run_times": ["r²SCAN single point, in the DFT code, 2 runs (65 atoms): 80 to 85 s each on 16 vCPUs (Intel Xeon).", "HSE06 single point, in the DFT code, 2 runs (65 atoms): 296 to 607 s each on 16 vCPUs (AMD EPYC, Intel Xeon).", "RPA+ single point on r²SCAN's orbitals, in the DFT code, 2 runs (65 atoms): 4,370 to 9,956 s each on 32 vCPUs (AMD EPYC, Intel Xeon).", "RPA+ single point on HSE06's orbitals, in the DFT code, 2 runs (65 atoms): 7,126 to 7,953 s each on 60 vCPUs (Intel Xeon)."]}